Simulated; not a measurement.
{"formula": "Cu2ZrTe2S", "space_group": "C2/m", "property": "electric field gradients and quadrupole couplings", "method": {"name": "r²SCAN", "program": "dft", "known_error": "In our tests on 74 crystals, 83 quadrupole couplings of various elements lay typically 10% from the measured ones, and within 25% four times in five, though small ones can be far off."}, "notes": ["The gradients are for atoms at rest. Vzz is the tensor's principal value of largest size. A coupling is the size of eQVzz/h, for the isotope's tabulated quadrupole moment Q (Stone, IAEA, INDC(NDS)-0833, 2021). A site's number counts its element's sites in the structure's order.", "Spin–orbit coupling is left out, which can move the gradients at and beside Te. In our tests it moved some heavy elements' by next to nothing, and Bi's in Bi₂Se₃ by over half.", "The remaining notes are on the crystal's structure and ground state.", "r²SCAN puts Cu's and Ag's filled d levels too high, so such a compound's gap is typically 0.6 to 1.1 eV too narrow, and can close."], "structure": {"cell": {"a": 19.664, "b": 4.011, "c": 7.251, "beta": 98.59}, "sites": [["Cu", "4i", 0.0419, 0, 0.1623], ["Cu", "4i", 0.2868, 0, 0.5774], ["Zr", "4i", 0.3614, 0, 0.9519], ["Te", "4i", 0.25, 0, 0.2182], ["Te", "4i", 0.4204, 0, 0.625], ["S", "4i", 0.0811, 0, 0.8781]], "relaxed_in": "r²SCAN", "starting_structure": "a calculated one from the Open Quantum Materials Database"}, "values": {"sites": {"Cu1": {"Vzz_1e21_V_per_m2": 2.27, "asymmetry": 0.27, "Vzz_axis": "at 15° to its shortest bond (to S)", "isotope": "63Cu", "quadrupole_coupling_size_MHz": 12.1, "highest_NQR_line_MHz": 6.12}, "Cu2": {"Vzz_1e21_V_per_m2": 2.49, "asymmetry": 0.74, "Vzz_axis": "at 27° to its shortest bond (to Te)", "isotope": "63Cu", "quadrupole_coupling_size_MHz": 13.3, "highest_NQR_line_MHz": 7.22}, "Zr": {"Vzz_1e21_V_per_m2": 4.33, "asymmetry": 0.01, "isotope": "91Zr", "quadrupole_coupling_size_MHz": 18.4, "highest_NQR_line_MHz": 5.53}, "Te1": {"Vzz_1e21_V_per_m2": -12.5, "asymmetry": 0.32}, "Te2": {"Vzz_1e21_V_per_m2": -17.5, "asymmetry": 0.42}, "S": {"Vzz_1e21_V_per_m2": 4.8, "asymmetry": 0.57, "isotope": "33S", "quadrupole_coupling_size_MHz": 8.05, "highest_NQR_line_MHz": 4.24}}}, "ground_state": {"method": "r²SCAN", "program": "dft", "energy_above_hull_meV_per_atom": 9, "magnetic_order": "none"}, "notes_on_the_results": {"notes": ["By Löwdin's projections, Cu1's d orbitals hold 9.74 electrons, and dxy + dx²−y² − (dxz + dyz)/2 − dz² is +0.06, with z along the axis of Vzz; Cu2's d orbitals hold 9.81 electrons, and dxy + dx²−y² − (dxz + dyz)/2 − dz² is +0.05, with z along the axis of Vzz. These counts move charge from anions to cations, so they compare only between sites with like neighbours, and to about 0.03 electron. A positive imbalance makes Vzz more positive, but uneven p orbitals, which aren't counted, often outweigh it."]}, "run_times": {"this_property": ["r²SCAN single point with electric field gradients (12 atoms, 135 k-points): 24 s on 4 vCPUs (AMD EPYC).", "r²SCAN single point (12 atoms, 135 k-points): 33 s on 4 vCPUs (AMD EPYC).", "Together these used 3.8 vCPU-minutes."]}}